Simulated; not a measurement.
{"formula": "Hf2ZrCo4As4", "space_group": "Pm", "property": "band gap", "method": {"name": "HSE06, without phonons or spin–orbit coupling", "program": "dft", "known_error": "In our tests HSE06 closed several narrow gaps, of up to 0.3 eV, and an optical one of 0.75 eV. A zero can also be false where the real crystal has a lower symmetry."}, "notes": ["The run keeps the crystal's symmetry, so it could miss a gap that needs orbitals or charges to order.", "The remaining notes are on the crystal's structure and ground state.", "r²SCAN puts the magnetic metals Cr, Fe and Co too low in energy beside many of their compounds, so one that has been made can seem unstable, most of all where that element is among its competing phases.", "r²SCAN can give a metal moments that are too large, or that the real one lacks, and can choose the wrong order."], "caution": "The crystal's structure or ground state is in some doubt; see the notes after the results.", "structure": {"cell": {"a": 6.326, "b": 3.867, "c": 7.081, "beta": 91.53}, "sites": [["Hf", "1a", 0, 0, 0], ["Hf", "1a", 0.4913, 0, 0.8594], ["Zr", "1b", 0.5228, 0.5, 0.4772], ["Co", "1a", 0.3901, 0, 0.2282], ["Co", "1a", 0.8624, 0, 0.6262], ["Co", "1b", 0.1721, 0.5, 0.7317], ["Co", "1b", 0.6664, 0.5, 0.1127], ["As", "1a", 0.2203, 0, 0.5398], ["As", "1a", 0.7645, 0, 0.302], ["As", "1b", 0.2862, 0.5, 0.0726], ["As", "1b", 0.7898, 0.5, 0.7939]], "relaxed_in": "r²SCAN", "starting_structure": "a calculated one from the Open Quantum Materials Database"}, "values": {"band_gap_eV": 0.0}, "ground_state": {"method": "r²SCAN", "program": "dft", "energy_above_hull_meV_per_atom": 80, "band_gap_eV": 0.0, "band_gap_with_spin_orbit_eV": 0.0, "magnetic_order": "antiferromagnetic", "kind_of_order_is_decided_in_this_method": false}, "notes_on_the_results": {"notes": ["The remaining notes are on the crystal's structure and ground state.", "The magnetic order is undecided, since the lowest states are too close to rank with confidence."]}, "run_times": {"this_property": ["HSE06 single point with band energies (22 atoms, 70 k-points, bands at 11 k-points, spin-polarised): 8.9 min on 32 vCPUs (Intel Xeon).", "HSE06 single point (22 atoms, 70 k-points, spin-polarised): 7.2 min on 32 vCPUs (Intel Xeon).", "Together these used 8.6 vCPU-hours."]}}